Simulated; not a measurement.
{"series": "Permittivity and gap: anatase TiO₂, as a (hkl) film at −2% biaxial strain", "what_changes": "the film's plane", "about": "These values are gathered from the members' own records, and the series may have further members that aren't given here. A pair of members is compared in the methods that have both. The methods disagree on it if two put it in opposite orders, each by more than any stated margin, and it's otherwise too close to tell if one is within that margin. Signs are counted likewise. A percentage is null where the mean size is within the margin. Agreement between methods doesn't show that they're right.", "quantities": [{"quantity": "1000 over the static permittivity normal to the film", "methods_and_checks": ["DFT in VASP at 0 K, in small ordered cells, from structures that the learned potential PET-MAD proposed. Each functional has its own relaxations. A ferroelectric cell's permittivity is that of one frozen domain. So a dopant or strain that makes it more polar can lower it here, and yet raise it at room temperature, by bringing the Curie point nearer. No such permittivity has a check against measurements. Of the checks against measurements that bear on such cells, r²SCAN+rVV10 passed 1 and missed 3, as the members' records say."], "members": [{"member": "(001)", "r²SCAN+rVV10": 36.5, "PBEsol": 34.4, "LDA": 37.2}, {"member": "(100)", "r²SCAN+rVV10": 13.3, "PBEsol": 11.4, "LDA": 13.9}, {"member": "(101)", "r²SCAN+rVV10": 15.8, "PBEsol": 14.2, "LDA": 17.1}, {"member": "(112)", "r²SCAN+rVV10": 18.3, "PBEsol": 16.7, "LDA": 19.3}], "agreement": {"margin": 0.5, "all methods": {"on_each_member's_sign": {"agree": 4, "disagree": 0}, "on_each_pair's_order": {"agree": 6, "disagree": 0}}, "PBEsol against r²SCAN+rVV10": {"on_each_member's_sign": {"agree": 4, "disagree": 0}, "on_each_pair's_order": {"agree": 6, "disagree": 0}, "mean_difference": -1.8, "mean_absolute_difference_as_percent_of_the_mean_size": 8.6, "mean_absolute_difference_in_changes_between_members_as_percent_of_their_mean_size": 2.5}, "LDA against r²SCAN+rVV10": {"on_each_member's_sign": {"agree": 4, "disagree": 0}, "on_each_pair's_order": {"agree": 6, "disagree": 0}, "mean_difference": 0.9, "mean_absolute_difference_as_percent_of_the_mean_size": 4.3, "mean_absolute_difference_in_changes_between_members_as_percent_of_their_mean_size": 3.3}}}, {"quantity": "1000 over the mean static permittivity", "methods_and_checks": ["DFT in VASP at 0 K, in small ordered cells, from structures that the learned potential PET-MAD proposed. Each functional has its own relaxations. A ferroelectric cell's permittivity is that of one frozen domain. So a dopant or strain that makes it more polar can lower it here, and yet raise it at room temperature, by bringing the Curie point nearer. No such permittivity has a check against measurements. Of the checks against measurements that bear on such cells, r²SCAN+rVV10 passed 1 and missed 3, as the members' records say."], "members": [{"member": "(001)", "r²SCAN+rVV10": 27.9, "PBEsol": 26.4, "LDA": 29.2}, {"member": "(100)", "r²SCAN+rVV10": 21.2, "PBEsol": 19.0, "LDA": 22.1}, {"member": "(101)", "r²SCAN+rVV10": 22.9, "PBEsol": 21.1, "LDA": 24.2}, {"member": "(112)", "r²SCAN+rVV10": 22.6, "PBEsol": 20.8, "LDA": 23.6}], "agreement": {"margin": 0.4, "all methods": {"on_each_member's_sign": {"agree": 4, "disagree": 0}, "on_each_pair's_order": {"agree": 5, "disagree": 0, "too_close_to_tell": 1}}, "PBEsol against r²SCAN+rVV10": {"on_each_member's_sign": {"agree": 4, "disagree": 0}, "on_each_pair's_order": {"agree": 5, "disagree": 0, "too_close_to_tell": 1}, "mean_difference": -1.82, "mean_absolute_difference_as_percent_of_the_mean_size": 7.7, "mean_absolute_difference_in_changes_between_members_as_percent_of_their_mean_size": 10.3}, "LDA against r²SCAN+rVV10": {"on_each_member's_sign": {"agree": 4, "disagree": 0}, "on_each_pair's_order": {"agree": 5, "disagree": 0, "too_close_to_tell": 1}, "mean_difference": 1.13, "mean_absolute_difference_as_percent_of_the_mean_size": 4.8, "mean_absolute_difference_in_changes_between_members_as_percent_of_their_mean_size": 7.4}}}, {"quantity": "the permittivity between fields of ±1 MV/cm normal to the film", "methods_and_checks": ["DFT in VASP at 0 K, in small ordered cells, from structures that the learned potential PET-MAD proposed. Each functional has its own relaxations. Of the checks against measurements that bear on such cells, r²SCAN+rVV10 passed none and missed 1, as the members' records say."], "members": [{"member": "(001)", "r²SCAN+rVV10": 27.4, "PBEsol": 29.1, "LDA": 26.9}, {"member": "(100)", "r²SCAN+rVV10": 74.0, "PBEsol": 85.1, "LDA": 71.1}, {"member": "(101)", "r²SCAN+rVV10": 62.6, "PBEsol": 69.0, "LDA": 58.2}, {"member": "(112)", "r²SCAN+rVV10": 54.6, "PBEsol": 59.5, "LDA": 51.8}], "agreement": {"margin": 2.1, "all methods": {"on_each_member's_sign": {"agree": 4, "disagree": 0}, "on_each_pair's_order": {"agree": 6, "disagree": 0}}, "PBEsol against r²SCAN+rVV10": {"on_each_member's_sign": {"agree": 4, "disagree": 0}, "on_each_pair's_order": {"agree": 6, "disagree": 0}, "mean_difference": 6.02, "mean_absolute_difference_as_percent_of_the_mean_size": 11.0, "mean_absolute_difference_in_changes_between_members_as_percent_of_their_mean_size": 20.1}, "LDA against r²SCAN+rVV10": {"on_each_member's_sign": {"agree": 4, "disagree": 0}, "on_each_pair's_order": {"agree": 6, "disagree": 0}, "mean_difference": -2.65, "mean_absolute_difference_as_percent_of_the_mean_size": 4.8, "mean_absolute_difference_in_changes_between_members_as_percent_of_their_mean_size": 8.0}}}, {"quantity": "the gap, in eV", "methods_and_checks": ["DFT in VASP at 0 K, in small ordered cells, from structures that the learned potential PET-MAD proposed. Each functional has its own relaxations, but for the hybrids and any G₀W₀, which are on the r²SCAN+rVV10 structures. Of the checks against measurements that bear on such cells, HSE06 passed 1 and missed none, as the members' records say."], "members": [{"member": "(001)", "r²SCAN+rVV10": 2.75, "PBEsol": 2.34, "LDA": 2.33, "HSE06": 3.9, "dielectric-dependent hybrid": 3.72}, {"member": "(100)", "r²SCAN+rVV10": 2.51, "PBEsol": 2.1, "LDA": 2.06, "HSE06": 3.67, "dielectric-dependent hybrid": 3.48}, {"member": "(101)", "r²SCAN+rVV10": 2.56, "PBEsol": 2.17, "LDA": 2.15, "HSE06": 3.71, "dielectric-dependent hybrid": 3.52, "G₀W₀": 3.91}, {"member": "(112)", "r²SCAN+rVV10": 2.51, "PBEsol": 2.11, "LDA": 2.08, "HSE06": 3.66, "dielectric-dependent hybrid": 3.47, "G₀W₀": 3.85}], "agreement": {"margin": 0.02, "all methods": {"on_each_member's_sign": {"agree": 4, "disagree": 0}, "on_each_pair's_order": {"agree": 5, "disagree": 0, "too_close_to_tell": 1}}, "PBEsol against r²SCAN+rVV10": {"on_each_member's_sign": {"agree": 4, "disagree": 0}, "on_each_pair's_order": {"agree": 5, "disagree": 0, "too_close_to_tell": 1}, "mean_difference": -0.402, "mean_absolute_difference_as_percent_of_the_mean_size": 15.6, "mean_absolute_difference_in_changes_between_members_as_percent_of_their_mean_size": 9.1}, "LDA against r²SCAN+rVV10": {"on_each_member's_sign": {"agree": 4, "disagree": 0}, "on_each_pair's_order": {"agree": 5, "disagree": 0, "too_close_to_tell": 1}, "mean_difference": -0.427, "mean_absolute_difference_as_percent_of_the_mean_size": 16.6, "mean_absolute_difference_in_changes_between_members_as_percent_of_their_mean_size": 16.9}, "HSE06 against r²SCAN+rVV10": {"on_each_member's_sign": {"agree": 4, "disagree": 0}, "on_each_pair's_order": {"agree": 5, "disagree": 0, "too_close_to_tell": 1}, "mean_difference": 1.15, "mean_absolute_difference_as_percent_of_the_mean_size": 44.6, "mean_absolute_difference_in_changes_between_members_as_percent_of_their_mean_size": 3.9}, "dielectric-dependent hybrid against r²SCAN+rVV10": {"on_each_member's_sign": {"agree": 4, "disagree": 0}, "on_each_pair's_order": {"agree": 5, "disagree": 0, "too_close_to_tell": 1}, "mean_difference": 0.965, "mean_absolute_difference_as_percent_of_the_mean_size": 37.4, "mean_absolute_difference_in_changes_between_members_as_percent_of_their_mean_size": 5.2}, "G₀W₀ against r²SCAN+rVV10": {"on_each_member's_sign": {"agree": 2, "disagree": 0}, "on_each_pair's_order": {"agree": 1, "disagree": 0}, "mean_difference": 1.35, "mean_absolute_difference_as_percent_of_the_mean_size": 53.1, "mean_absolute_difference_in_changes_between_members_as_percent_of_their_mean_size": 20.0}}}]}